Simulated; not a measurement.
{"material": "La(111) on ScB₂(10−11) (aluminium diboride structure)", "family": "metal films on borides", "design": {"metal": "La(111)", "substrate": "ScB2(10-11)"}, "interface": "La(111) on ScB₂(10−11) (aluminium diboride structure)", "metal_structure": "fcc", "model": "A clean film on a clean face, at 0 K. It is strained to a common cell with at least six of its atoms to a layer, and never to a smaller one or a multiple of that, even where the two lattices match, so it usually meets the face at many different sites. The work of adhesion is the work to part them, or twice the metal's surface energy if that is less. The contact angle follows from it by the Young–Dupré equation.", "method": "r²SCAN+rVV10 with PAW at 450 eV, in the DFT code. The learned potential PET-MAD searched for the face's reconstruction and the film's placing, and DFT relaxed the lowest that it found, with the ceramic's lower half held and the film's outer layers rigid. There is no dipole correction. Each material's crystal and surface energy, and an insulator's band edges, were calculated once beforehand, and aren't among this design's timed runs.", "check_against_measurements": {"summary": "The work of adhesion was compared with published wetting, mostly read at second hand (Samsonov 1973, Passerone 2006 and 2007, and others). Nearly all is of liquid drops, whose works were divided by 0.78, the median ratio of the liquids' measured tensions to the calculated surface energies. On 18 pairs, changes were 1.21 J/m² off, against 1.36 for predicting none. All 18 were calculated to wet fully, though 13 were measured at over 90°, perhaps on oxidised faces. Each value is then twice the metal's surface energy, whatever the substrate. With one disputed pair, Cu on TiB₂, the method is no better than predicting no change. The height is unchecked. Those pairs are all on TiB₂, ZrB₂ and HfB₂, so the other borides are unchecked, as are films of Sb, Bi and compounds.", "properties": {"work of adhesion": {"bar": "missed, with an error in a change of 1.21 J/m² where at most 0.45 was allowed, and 55% of signs right where 80% were needed", "least_change_taken_as_resolved": "1.3 J/m²"}}}, "caution": "Some of these results are doubtful; see the notes after them.", "work_of_adhesion_J_per_m2": 1.7, "work_to_part_J_per_m2": 2.37, "work_to_part_before_sides_relax_J_per_m2": 3.0, "work_to_part_by_PET_MAD_J_per_m2": 2.28, "given_back_as_sides_relax_J_per_m2": {"film": 0.45, "ceramic": 0.18}, "contact_angle_degrees": 0, "metal_surface_energy_J_per_m2": 0.85, "ceramic_surface_energy_mean_of_both_faces_J_per_m2": 2.68, "first_layer_above_highest_ceramic_atom_angstrom": 2.3, "first_layer_to_nearest_ceramic_atom": {"La–B": {"least_angstrom": 2.68, "mean_angstrom": 2.87, "film_atoms": 9, "film_atoms_near_the_least": 8, "near_means_within_angstrom": 0.35}, "La–Sc": {"least_angstrom": 3.02, "mean_angstrom": 3.33, "film_atoms": 9, "film_atoms_near_the_least": 5, "near_means_within_angstrom": 0.35}}, "in_the_top_angstrom_of_a_cell_of_the_bare_face": "2 B and 1 Sc", "area_angstrom2": 111.7, "film_principal_strains": [0.0685, -0.0199], "angle_as_laid_between_film_shortest_in_plane_bond_and_face_shortest_repeat_degrees": 32.2, "k_mesh": [4, 2, 1], "crystals": ["ScB₂ is indexed in P6/mmm, with a = 3.139 Å, c = 3.518 Å, as DFT relaxed it. It started from the Crystallography Open Database's entry 1510831, which PET-MAD relaxed first."], "structure_relaxed_by_PET_MAD": {"cell_angstrom": [[2.09, -5.921, 0.0], [17.815, 2.96, 0.0], [0.0, 0.0, 29.198]], "elements": ["B", "B", "B", "B", "B", "B", "B", "B", "Sc", "Sc", "Sc", "Sc", "Sc", "Sc", "Sc", "Sc", "B", "B", "B", "B", "B", "B", "B", "B", "B", "B", "B", "B", "B", "B", "B", "B", "Sc", "Sc", "Sc", "Sc", "Sc", "Sc", "Sc", "Sc", "B", "B", "B", "B", "B", "B", "B", "B", "B", "B", "B", "B", "B", "B", "B", "B", "Sc", "Sc", "Sc", "Sc", "Sc", "Sc", "Sc", "Sc", "B", "B", "B", "B", "B", "B", "B", "B", "B", "B", "B", "B", "B", "B", "B", "B", "Sc", "Sc", "Sc", "Sc", "Sc", "Sc", "Sc", "Sc", "B", "B", "B", "B", "B", "B", "B", "B", "La", "La", "La", "La", "La", "La", "La", "La", "La", "La", "La", "La", "La", "La", "La", "La", "La", "La", "La", "La", "La", "La", "La", "La", "La", "La", "La", "La", "La", "La", "La", "La", "La", "La", "La", "La"], "positions_angstrom": [[11.199, -2.703, 5.5], [6.484, -2.703, 5.5], [1.769, -2.703, 5.5], [14.868, 0.257, 5.5], [10.154, 0.257, 5.5], [5.439, 0.257, 5.5], [2.814, -5.664, 5.5], [15.914, -2.703, 5.5], [13.609, -1.853, 5.573], [8.894, -1.853, 5.573], [4.179, -1.853, 5.573], [17.278, 1.108, 5.573], [12.564, 1.108, 5.573], [7.848, 1.108, 5.573], [5.224, -4.813, 5.573], [18.324, -1.853, 5.573], [11.221, -1.031, 5.987], [6.506, -1.031, 5.987], [1.791, -1.031, 5.987], [14.89, 1.929, 5.987], [12.266, -3.991, 5.987], [7.551, -3.991, 5.987], [2.836, -3.991, 5.987], [15.936, -1.031, 5.987], [12.336, -0.637, 7.416], [7.622, -0.637, 7.416], [2.906, -0.637, 7.416], [16.006, 2.323, 7.416], [13.382, -3.598, 7.416], [8.667, -3.598, 7.416], [3.952, -3.598, 7.416], [17.051, -0.637, 7.416], [10.99, -2.778, 7.844], [6.275, -2.778, 7.844], [1.56, -2.778, 7.844], [14.66, 0.182, 7.844], [9.945, 0.182, 7.844], [5.23, 0.182, 7.844], [2.605, -5.739, 7.844], [15.705, -2.778, 7.844], [13.344, -1.948, 8.146], [8.629, -1.948, 8.146], [3.914, -1.948, 8.146], [17.013, 1.013, 8.146], [12.298, 1.013, 8.146], [7.583, 1.013, 8.146], [4.959, -4.908, 8.146], [18.058, -1.948, 8.146], [14.373, -1.587, 9.6], [9.649, -1.58, 9.633], [4.94, -1.591, 9.598], [18.038, 1.377, 9.601], [13.326, 1.374, 9.615], [8.604, 1.379, 9.629], [5.983, -4.548, 9.606], [19.084, -1.585, 9.61], [12.005, -0.741, 9.945], [7.297, -0.755, 9.951], [2.575, -0.75, 9.934], [15.682, 2.208, 9.941], [13.055, -3.71, 9.943], [8.344, -3.714, 9.969], [3.623, -3.714, 9.945], [16.731, -0.758, 9.93], [10.674, -2.878, 10.349], [5.966, -2.902, 10.311], [1.252, -2.893, 10.318], [14.354, 0.078, 10.32], [9.623, 0.08, 10.342], [4.92, 0.071, 10.314], [2.288, -5.839, 10.313], [15.402, -2.904, 10.316], [11.758, -2.479, 11.778], [6.997, -2.55, 11.793], [2.313, -2.503, 11.774], [15.435, 0.445, 11.77], [10.677, 0.469, 11.797], [5.983, 0.436, 11.793], [3.332, -5.464, 11.782], [16.462, -2.537, 11.782], [14.134, -1.663, 12.052], [9.368, -1.672, 12.181], [4.657, -1.666, 12.053], [17.79, 1.282, 12.064], [13.063, 1.261, 12.154], [8.328, 1.314, 12.163], [5.695, -4.688, 12.093], [18.799, -1.658, 12.133], [11.705, -0.812, 12.395], [6.985, -0.906, 12.376], [2.259, -0.842, 12.39], [15.416, 2.092, 12.411], [12.776, -3.783, 12.387], [8.012, -3.836, 12.469], [3.337, -3.806, 12.429], [16.456, -0.88, 12.363], [6.192, 0.206, 14.666], [6.188, -2.868, 14.641], [2.568, -2.277, 14.691], [10.592, 0.648, 14.738], [9.273, -2.678, 15.577], [14.152, 3.266, 14.68], [12.484, -2.059, 14.657], [20.772, -2.561, 14.679], [15.961, 0.407, 14.661], [7.205, -2.255, 18.078], [4.31, 0.119, 17.416], [3.699, -3.749, 18.041], [11.16, -0.993, 18.097], [8.298, 1.257, 17.749], [14.7, 0.4, 17.646], [14.161, -3.206, 17.939], [18.483, 1.507, 18.005], [17.911, -1.801, 17.531], [8.655, -5.943, 20.679], [5.746, -3.641, 20.679], [2.838, -1.338, 20.679], [12.381, -4.628, 20.679], [9.473, -2.325, 20.679], [16.108, -3.312, 20.679], [13.2, -1.01, 20.679], [19.834, -1.996, 20.679], [16.926, 0.306, 20.679], [7.261, -1.996, 23.698], [6.443, -5.614, 23.698], [3.535, -3.312, 23.698], [10.988, -0.681, 23.698], [10.17, -4.299, 23.698], [14.714, 0.635, 23.698], [13.896, -2.983, 23.698], [20.531, -3.97, 23.698], [17.623, -1.667, 23.698]]}, "structure_relaxed_by_DFT": {"cell_angstrom": [[2.09, -5.921, 0.0], [17.815, 2.96, 0.0], [0.0, 0.0, 29.198]], "elements": ["B", "B", "B", "B", "B", "B", "B", "B", "Sc", "Sc", "Sc", "Sc", "Sc", "Sc", "Sc", "Sc", "B", "B", "B", "B", "B", "B", "B", "B", "B", "B", "B", "B", "B", "B", "B", "B", "Sc", "Sc", "Sc", "Sc", "Sc", "Sc", "Sc", "Sc", "B", "B", "B", "B", "B", "B", "B", "B", "B", "B", "B", "B", "B", "B", "B", "B", "Sc", "Sc", "Sc", "Sc", "Sc", "Sc", "Sc", "Sc", "B", "B", "B", "B", "B", "B", "B", "B", "B", "B", "B", "B", "B", "B", "B", "B", "Sc", "Sc", "Sc", "Sc", "Sc", "Sc", "Sc", "Sc", "B", "B", "B", "B", "B", "B", "B", "B", "La", "La", "La", "La", "La", "La", "La", "La", "La", "La", "La", "La", "La", "La", "La", "La", "La", "La", "La", "La", "La", "La", "La", "La", "La", "La", "La", "La", "La", "La", "La", "La", "La", "La", "La", "La"], "positions_angstrom": [[11.199, -2.703, 5.5], [6.484, -2.703, 5.5], [1.769, -2.703, 5.5], [14.868, 0.257, 5.5], [10.154, 0.257, 5.5], [5.439, 0.257, 5.5], [2.814, -5.664, 5.5], [15.914, -2.703, 5.5], [13.609, -1.853, 5.573], [8.894, -1.853, 5.573], [4.179, -1.853, 5.573], [17.278, 1.108, 5.573], [12.564, 1.108, 5.573], [7.848, 1.108, 5.573], [5.224, -4.813, 5.573], [18.324, -1.853, 5.573], [11.221, -1.031, 5.987], [6.506, -1.031, 5.987], [1.791, -1.031, 5.987], [14.89, 1.929, 5.987], [12.266, -3.991, 5.987], [7.551, -3.991, 5.987], [2.836, -3.991, 5.987], [15.936, -1.031, 5.987], [12.336, -0.637, 7.416], [7.622, -0.637, 7.416], [2.906, -0.637, 7.416], [16.006, 2.323, 7.416], [13.382, -3.598, 7.416], [8.667, -3.598, 7.416], [3.952, -3.598, 7.416], [17.051, -0.637, 7.416], [10.99, -2.778, 7.844], [6.275, -2.778, 7.844], [1.56, -2.778, 7.844], [14.66, 0.182, 7.844], [9.945, 0.182, 7.844], [5.23, 0.182, 7.844], [2.605, -5.739, 7.844], [15.705, -2.778, 7.844], [13.344, -1.948, 8.146], [8.629, -1.948, 8.146], [3.914, -1.948, 8.146], [17.013, 1.013, 8.146], [12.298, 1.013, 8.146], [7.583, 1.013, 8.146], [4.959, -4.908, 8.146], [18.058, -1.948, 8.146], [14.382, -1.583, 9.588], [9.66, -1.577, 9.616], [4.952, -1.586, 9.592], [18.05, 1.381, 9.592], [13.333, 1.379, 9.596], [8.613, 1.378, 9.608], [5.991, -4.543, 9.598], [19.092, -1.584, 9.594], [12.023, -0.74, 9.917], [7.314, -0.752, 9.923], [2.593, -0.747, 9.912], [15.701, 2.212, 9.908], [13.072, -3.706, 9.913], [8.36, -3.709, 9.939], [3.641, -3.71, 9.914], [16.743, -0.754, 9.903], [10.688, -2.872, 10.339], [5.98, -2.896, 10.307], [1.267, -2.891, 10.318], [14.368, 0.085, 10.314], [9.639, 0.079, 10.321], [4.933, 0.079, 10.319], [2.3, -5.834, 10.306], [15.412, -2.896, 10.305], [11.779, -2.482, 11.75], [7.025, -2.537, 11.751], [2.336, -2.501, 11.736], [15.455, 0.453, 11.724], [10.706, 0.47, 11.745], [6.012, 0.448, 11.748], [3.358, -5.463, 11.732], [16.48, -2.52, 11.724], [14.14, -1.667, 12.042], [9.378, -1.678, 12.168], [4.68, -1.663, 12.048], [17.801, 1.281, 12.051], [13.069, 1.282, 12.128], [8.361, 1.3, 12.102], [5.708, -4.681, 12.103], [18.81, -1.665, 12.116], [11.737, -0.816, 12.362], [7.014, -0.886, 12.335], [2.279, -0.846, 12.342], [15.423, 2.099, 12.359], [12.8, -3.784, 12.327], [8.042, -3.824, 12.418], [3.352, -3.805, 12.374], [16.47, -0.862, 12.318], [6.305, 0.32, 14.618], [6.325, -2.813, 14.59], [2.701, -2.249, 14.658], [10.686, 0.668, 14.639], [9.375, -2.526, 15.578], [14.336, 3.401, 14.571], [12.608, -2.059, 14.62], [20.88, -2.548, 14.604], [16.038, 0.469, 14.622], [7.038, -2.189, 18.058], [4.187, 0.172, 17.524], [3.666, -3.728, 17.99], [11.117, -0.852, 18.015], [8.309, 1.188, 17.867], [14.608, 0.315, 17.68], [14.067, -3.122, 17.859], [18.309, 1.665, 17.936], [18.023, -1.815, 17.585], [8.657, -5.948, 20.844], [5.748, -3.645, 20.844], [2.84, -1.343, 20.844], [12.383, -4.632, 20.844], [9.475, -2.33, 20.844], [16.11, -3.316, 20.844], [13.202, -1.014, 20.844], [19.836, -2.001, 20.844], [16.928, 0.302, 20.844], [7.263, -2.001, 23.864], [6.445, -5.619, 23.864], [3.537, -3.316, 23.864], [10.99, -0.685, 23.864], [10.172, -4.303, 23.864], [14.716, 0.631, 23.864], [13.898, -2.988, 23.864], [20.533, -3.974, 23.864], [17.625, -1.672, 23.864]]}, "work_of_adhesion_is_capped": "The calculated work to part is larger than the metal's own work of cohesion, so the work of adhesion is the latter. The work to part is the interface's, and a margin of under about 0.1 J/m² doesn't settle which would break first.", "notes_on_the_results": {"warnings": ["The first layer's atoms have moved sideways against one another by 0.9 Å in rms, so that layer has turned or rearranged under the rest of the film, and the results are for that structure. In PET-MAD this placing takes 2.28 J/m² to part, against a median of 2.23 for all 16."]}, "run_times": ["search of a film's placings with PET-MAD (132 atoms): 87 s on 16 vCPUs (AMD EPYC).", "r²SCAN+rVV10 relaxation of a slab, 6 runs (36 to 132 atoms): 111 to 1,557 s each on 16 vCPUs (Intel Xeon)."]}